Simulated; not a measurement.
{"property": "capture of carriers at a defect's level", "host": "wurtzite AlN", "formula": "AlN", "space_group": "P6_3mc", "defect": "P on a site of Al", "symbol": "P_Al", "level": "(+2/+1)", "series": ["Capture at the levels of P_Al in wurtzite AlN", "Capture at the (+2/+1) level of P_Al in wurtzite AlN, alone and with a neighbouring defect", "Capture at the (+2/+1) level of defects on a site of Al in wurtzite AlN", "Capture at the (+2/+1) level of P on a cation's site, in several hosts"], "method": "Every value is calculated by DFT, and not measured, in our plane-wave PAW DFT code. Each is under its method's name: the screened hybrid HSE06; DD-r²SCAN, which is r²SCAN with a share of 1/ε∞ = 0.236 of unscreened exact exchange; the middle-range hybrid HISS; or plain r²SCAN, whose gap is too narrow. The cell has 160 sites, on r²SCAN's lattice, with one mean-value k-point and smooth cutoffs centred on 480 eV (HSE06 and HISS) and 510 eV (DD-r²SCAN and r²SCAN). Each charge's start came from a search of many sites, shapes and spins in r²SCAN and HSE06. HSE06 relaxed those starts. To find two states that a downhill path joins, one charge's structure is then given the other charge and relaxed. Each method relaxed both states at those spins, and followed each along the line through the minima, with closed shells kept unpolarised. Lower electronic states were searched for at both minima's structures, and not at the other points. The points take a looser SCF tolerance than the default, which moved a test's energy by under 0.2 meV. Where the carrier leaves its orbital on the defect, the difference of the two curves is extended as a straight line. Levels have Kumagai and Oba's correction (Phys. Rev. B 89, 195205), and count from that method's own band edges. The ions beyond the cell are added, as a second vibration that a point charge displaces, to the relaxation energies, Huang–Rhys factors, light, barriers and cross-sections. Cross-sections follow Alkauskas, Yan and Van de Walle (Phys. Rev. B 90, 075202), on each method's anharmonic curves. All take HSE06's electron–phonon coupling with the bands within 26 meV of the edge, uncorrected for the cell's charge, and a point charge's Sommerfeld factor at HSE06's harmonic mean mass. That analysis is by our own code. There is no spin–orbit coupling, dispersion term, vibrational entropy or narrowing of the gap by vibrations.", "lab_check": {"result": "This kind missed most of the marks that were set before it was compared with measurements. Only its levels passed. The figures are HSE06's, mostly for Si, Ge and GaN, and no gate oxide or silicon nitride was checked.", "levels": "Passed in HSE06 and DD-r²SCAN, and missed in the other two. 55 of 57 were found, and missed by 0.13 eV on average (10% of the gap), and by up to 0.67. DD-r²SCAN's missed by 0.13, HISS's by 0.18 and r²SCAN's by 0.28. Differences within a host missed by 0.14 eV, which is 90% of their mean size, though those over 0.2 eV had the right sign in 93% of pairs. The only three in oxides (Ga₂O₃ and ZnO) were all about 0.4 eV too shallow (34 to 71% of their depth). HSE06's gaps of GaN and AlN are 8% too narrow, and the other hybrids' 5 to 16% too wide. Oxides' gaps may be further off.", "relaxation_energies": "Missed. 20 were too large by 0.17 eV on average (53% of the measured mean), as an offset and not a factor, and the other hybrids' were larger still. In GaN about 0.07 eV of that comes from how the measured ones are defined. Changes within a host were good to 28%, and those over 0.1 eV had the right sign in 96% of pairs. Ten phonon energies were 37% too low, largely as they leave out the ions beyond the cell.", "light": "Missed. All 16 energies were too low, by 0.45 eV on average (17%; DD-r²SCAN's missed by 12% and HISS's by 11%) and by up to 1.3 in ZnO, though changes over 0.2 eV within a host all had the right sign. Ten widths in GaN were within 11% on average, but their order was unreliable.", "cross_sections": "Missed badly. 30 of 44 got a value. The 16 that release under three times their relaxation energy were off by a median factor of 10, and by up to 10⁵. The other 14 were off by a median factor of about 6,000, and by up to 10¹⁰ or more, nearly all too low, as were all 7 at attractive centres.", "barriers": "Missed. The cross-sections' own had a value for only 11, which missed by 0.02 eV on average, or as much as their size. Of the 16 classical barriers on the curves, 8 were under 0.1 eV, and the rest were 0.12 to 2.3 eV. So a high barrier or a small cross-section here doesn't show that the real capture is slow."}, "known_error": "A random sample, of 69 levels of 25 defects, was repeated in HSE06 in a cell about twice as large, at one k-point. In gaps over 2 eV the levels moved by 0.3% of the gap on average, the relaxation energies by 1.5% of their mean and the barriers by 5% of theirs. In narrower gaps those were 1.3%, 7% and 27%, the last mostly in a few cases. Cross-sections typically moved under twofold, but at worst by over 10⁵ (in Ge). By the later, fuller set of those repeats, about one in nine distances between the minima, and one in seven Huang–Rhys factors, moved by 10% or more. Searching 26 crossings in all coordinates changed their barriers by about 20% of their mean, and lowered 5 by over 0.1 eV. In a small cell, VASP's HSE06 repeated 172 sums of the two relaxation energies to 0.3% of their mean in the wider gaps, and to 0.5% in the narrower. In one more it ended in another electronic state, and was 55% higher. A barrier that rests on an extended curve is rough. Searching 47 defects again, with three times the random moves, found a state that was over 0.1 eV lower at 5 of their 154 stable charges (3%), all in oxides.", "definitions": "Q is the mass-weighted distance along the straight line from the higher charge's minimum (x = 0) to the lower's (x = 1). A charge's relaxation energy is its energy at the other's structure above its own minimum. Its phonon energy is from the cell's curvature along Q about that minimum, and its Huang–Rhys factor counts the phonons in its relaxation. A barrier on the curves is the least classical energy at which the two states meet, with the carrier at its band's edge. Tunnelling or a crossing off the line can make a real activation energy far lower, and a repulsive centre's field adds to it. Marcus's is (released − λ)²/4λ, for the mean relaxation energy λ, where the two are within twofold. A capture is inverted if it releases more than the final charge's relaxation energy. Light's energies are vertical ones, between the level and that band's edge. They're given where they lie in the gap and both charges keep the carrier on the defect, and don't show that it glows. A width is at half height, for a Gaussian. It takes one vibration along the line for all those in the cell, and so is narrower than they would give wherever soft and stiff ones both take part. A cross-section is for direct capture by many phonons alone, into one final structure, and is the coefficient over √(3kT/m), with the density-of-states mass. It leaves out capture through excited or hydrogen-like states, other vibrations, Auger capture and light, so a real one can be far larger. The carrier is taken to be in its band, though many oxides trap holes by themselves. A host's atom between the sites, with an empty site beside it, has sometimes just swung aside by about 1 Å, with its bonds whole. A small v is a vacancy.", "notes_with_values_in_HSE06_unless_they_name_another_method": ["Some of these results are doubtful; see the notes after them."], "band_gap_eV": {"HSE06": 5.59, "DD-r²SCAN": 6.65, "HISS": 6.62, "r²SCAN": 4.91}, "level_above_valence_band_eV": {"HSE06": 4.74, "DD-r²SCAN": 5.25, "HISS": 5.38, "r²SCAN": 4.05}, "distance_between_the_minima_u½Å": {"HSE06": 1.93, "DD-r²SCAN": 1.94, "HISS": 1.92, "r²SCAN": 1.95}, "longest_move_of_an_atom_Å": {"HSE06": 0.24, "DD-r²SCAN": 0.25, "HISS": 0.25, "r²SCAN": 0.25}, "part_of_each_relaxation_energy_from_ions_beyond_the_cell_eV": 0.2, "states": [{"charge": 2, "net_spin_μB": 0, "relaxation_energy_eV": {"HSE06": 1.93, "DD-r²SCAN": 2.06, "HISS": 2.08, "r²SCAN": 1.93}, "phonon_energy_meV": {"HSE06": 64, "DD-r²SCAN": 66, "HISS": 67, "r²SCAN": 64}, "Huang_Rhys_factor": {"HSE06": 29.0, "DD-r²SCAN": 30.0, "HISS": 30.0, "r²SCAN": 29.0}}, {"charge": 1, "net_spin_μB": 1, "structure_in_HSE06": "One P lies on a 4-fold site of Al, with 4 N at 1.74 to 1.84 Å.", "relaxation_is_a_rough_one_from_an_extended_curve_in": "HSE06, DD-r²SCAN, HISS and r²SCAN", "relaxation_energy_eV": {"HSE06": 1.53, "DD-r²SCAN": 1.49, "HISS": 1.45, "r²SCAN": 1.56}, "phonon_energy_meV": {"HSE06": 58, "DD-r²SCAN": 61, "HISS": 62, "r²SCAN": 58}, "Huang_Rhys_factor": {"HSE06": 25.0, "DD-r²SCAN": 23.0, "HISS": 22.0, "r²SCAN": 25.0}}], "electron_capture": {"reaction": "P_Al(+2) + e⁻ → P_Al(+1)", "centre": "attractive", "energy_released_eV": {"HSE06": 0.85, "DD-r²SCAN": 1.4, "HISS": 1.23, "r²SCAN": 0.85}, "barrier_rests_on_an_extended_curve_in": "HSE06, DD-r²SCAN, HISS and r²SCAN", "barrier_on_the_curves_eV": {"HSE06": 0.08, "DD-r²SCAN": 0.0, "HISS": 0.01, "r²SCAN": 0.09}, "Marcus's_barrier_eV": {"HSE06": 0.11, "DD-r²SCAN": 0.02, "HISS": 0.04, "r²SCAN": 0.11}, "absorbed_light_that_frees_the_carrier_eV": {"HSE06": 2.78, "DD-r²SCAN": 3.46, "HISS": 3.32, "r²SCAN": 2.78}, "doubts_on_the_cross_section": "A value over 1.4e-13 cm² passes what s-wave scattering allows at 300 K, so it only shows that the capture is very fast.", "direct_multiphonon_cross_section_at_300_K_cm²": {"HSE06": 1.2e-13, "DD-r²SCAN": 1.7e-12, "HISS": 1.3e-12, "r²SCAN": 9.9e-14}, "its_range_among_the_hybrids_in_decades": 1.2, "in_HSE06": {"coupling_eV_per_u½Å": 0.15, "coupling_taken_at": "P_Al(+1)", "Sommerfeld_factor_at_300_K": 22.0, "coefficient_at_300_K_cm³_per_s": 2.5e-06, "cross_section_cm²": {"150 K": 1.8e-13, "450 K": 1.1e-13}, "its_activation_energy_near_300_K_eV": -0.01}}, "hole_capture": {"reaction": "P_Al(+1) + h⁺ → P_Al(+2)", "centre": "repulsive", "energy_released_eV": {"HSE06": 4.74, "DD-r²SCAN": 5.25, "HISS": 5.38, "r²SCAN": 4.05}, "Marcus's_barrier_eV": {"HSE06": 1.31, "DD-r²SCAN": 1.7, "HISS": 1.85, "r²SCAN": 0.76}, "emitted_light_eV": {"HSE06": 2.81, "DD-r²SCAN": 3.19, "HISS": 3.3, "r²SCAN": 2.12}, "its_width_at_0_K_eV": {"HSE06": 0.85, "DD-r²SCAN": 0.87, "HISS": 0.89, "r²SCAN": 0.83}, "direct_multiphonon_cross_section_at_300_K_cm²": {"HSE06": "under 1e-24", "DD-r²SCAN": "under 1e-24", "HISS": "under 1e-24", "r²SCAN": "under 1e-24"}, "in_HSE06": {"coupling_eV_per_u½Å": 0.0096, "coupling_taken_at": "P_Al(+1)", "Sommerfeld_factor_at_300_K": 0.0011}}, "agreement_between_methods": {"the_level_lies": {"in the gap's upper half": "HSE06, DD-r²SCAN, HISS and r²SCAN"}, "the_lower_barrier_on_the_curves_is": {"the electron's": "HSE06, DD-r²SCAN, HISS and r²SCAN"}, "the_electron's_capture_is": {"not inverted": "HSE06, DD-r²SCAN, HISS and r²SCAN"}, "the_hole's_capture_is": {"inverted": "HSE06, DD-r²SCAN, HISS and r²SCAN"}, "range_of_λ_among_the_hybrids_as_percent_of_its_mean": 2}, "atoms_in_HSE06": {"orbital_that_takes_the_carrier": "By Löwdin's projections at x = 0.5 and one k-point, which can make like atoms differ, it has 28% on P1 (mostly p), 8% on N2 (mostly p), 8% on N1 (mostly p), 6% on N4 (mostly p), 6% on Al6 (mostly p) and 6% on Al7 (mostly p), and 6% on the half of the atoms that is furthest from the defect.", "bonds_and_near_distances_that_change_most_Å_from_+2_to_+1": ["N3–P1 1.685 → 1.843", "Al5–N2 2.008 → 1.932", "N1–Al4 2.007 → 1.932", "Al3–N2 2.018 → 1.945", "Al2–N1 2.017 → 1.945", "N4–Al1 1.993 → 1.932"], "columns": "atom | place at x = 0, in Å from the defect's middle | move to x = 1, in Å | moments at x = 0 and 1, in μB | Bader charges likewise", "nearest_atoms": ["P1 | 0.00 0.00 0.00 | 0.20 0.12 0.07 | 0.00 0.32 | 3.47 2.66", "N1 | 0.00 1.59 -0.55 | -0.07 0.10 -0.08 | 0.00 0.11 | -2.35 -2.34", "N2 | 1.38 -0.80 -0.54 | 0.05 -0.11 -0.08 | 0.00 0.11 | -2.35 -2.33", "N3 | -1.38 -0.80 -0.54 | 0.07 0.04 0.03 | 0.00 0.00 | -2.35 -2.30", "Al1 | -1.59 -0.92 2.47 | -0.01 0.00 0.01 | 0.00 0.02 | 2.48 2.48", "Al2 | 0.00 1.77 -2.55 | -0.02 0.01 -0.01 | 0.00 0.01 | 2.48 2.48", "Al3 | 1.53 -0.89 -2.56 | 0.01 -0.02 -0.01 | 0.00 0.01 | 2.48 2.48", "Al4 | -1.59 2.68 0.01 | -0.01 0.01 -0.01 | 0.00 0.02 | 2.48 2.48", "Al5 | 1.53 -2.72 0.01 | 0.01 -0.01 -0.02 | 0.00 0.02 | 2.48 2.48", "Al6 | 1.59 2.68 0.01 | -0.04 -0.06 0.00 | 0.00 0.06 | 2.48 2.48", "Al7 | 3.12 0.04 0.01 | -0.06 0.00 0.00 | 0.00 0.06 | 2.48 2.48"]}, "curves_in_HSE06": {"columns": "x | Q in u½Å | the cell's energy in eV above its own minimum, of P_Al(+2) | of P_Al(+1). Brackets mark a point that the curve leaves out, as one charge's electrons are changing their state there or before it, and a dash one that wasn't obtained.", "points": ["-1.16 | -2.24 | 2.607 | (3.324)", "-0.86 | -1.66 | 1.405 | (2.124)", "-0.57 | -1.09 | 0.605 | (1.314)", "-0.28 | -0.54 | 0.144 | (0.831)", "0.00 | 0.00 | 0.000 | (0.643)", "0.25 | 0.48 | 0.113 | (0.623)", "0.50 | 0.96 | 0.446 | 0.325", "0.75 | 1.44 | 0.989 | 0.090", "1.00 | 1.93 | 1.728 | 0.000", "1.32 | 2.54 | 2.927 | 0.163", "1.61 | 3.10 | 4.226 | 0.606", "1.92 | 3.70 | 5.795 | 1.395", "2.26 | 4.35 | 7.618 | 2.583"]}, "host_crystal": {"primitive_cell_Å": ["3.1071 0.0000 0.0000", "-1.5536 2.6908 0.0000", "0.0000 0.0000 4.9789"], "supercell_matrix": [[-4, 0, 0], [1, -2, 2], [2, 5, 0]], "nearest_image_Å": 12.4, "means_over_directions_in_r²SCAN": {"optical_permittivity": 4.24, "static_permittivity": 8.23, "mean_longitudinal_optical_phonon_meV": 113}, "masses_of_one_band_and_valley_in_HSE06": {"electron": {"density_of_states": 0.3, "harmonic_mean": 0.3}, "hole": {"density_of_states": 1.6, "harmonic_mean": 0.64}}}, "notes_on_the_results": {"notes_with_values_in_HSE06_unless_they_name_another_method": ["P_Al(+1) is never the lowest charge (a negative U), by at least 0.73 eV: +2 and 0 are equal at 4.01 eV from the valence band's edge."]}, "run_times": ["HSE06 relaxation and search for lower electronic states in our DFT code, 3 runs (160 atoms): 21 to 24 s each on one H100.", "HSE06 in our DFT code: both charges' relaxations, the points of both curves, and the searches for lower electronic states (160 atoms): 110 s on one H100.", "HSE06 relaxation of the perfect supercell, and band edges in the primitive cell, in our DFT code (160 atoms): 16 s on one H200.", "HSE06 electron–phonon couplings with the band edges in our DFT code (160 atoms): 91 s on one H100.", "DD-r²SCAN in our DFT code: both charges' relaxations, the points of both curves, and the searches for lower electronic states (160 atoms): 140 s on one H100.", "DD-r²SCAN relaxation of the perfect supercell, and band edges in the primitive cell, in our DFT code (160 atoms): 17 s on one H200.", "HISS in our DFT code: both charges' relaxations, the points of both curves, and the searches for lower electronic states (160 atoms): 190 s on one H100.", "HISS relaxation of the perfect supercell, and band edges in the primitive cell, in our DFT code (160 atoms): 34 s on one H200.", "r²SCAN in our DFT code: both charges' relaxations, the points of both curves, and the searches for lower electronic states (160 atoms): 537 s on 32 vCPUs (Intel Xeon 6975P-C).", "r²SCAN relaxation of the perfect supercell, and band edges in the primitive cell, in our DFT code (160 atoms): 12 s on one H200."]}